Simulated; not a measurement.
{"material": "P6/mmm FeSn(0001) on P6/mmm LaZn₅(0001)", "family": "joints between two conductors", "design": {"substrate": "LaZn5", "film": "FeSn", "fit": 1}, "method": "One abrupt interface between two stoichiometric slabs in vacuum, at 0 K, with the film strained to the substrate. Indices are on the axes of each space group's standard setting. Each crystal was relaxed beforehand in r²SCAN+rVV10 in VASP. The learned potential PET-MAD ranked its faces and endings, and with D3 chose the arrangement, and but for magnetic metals and some other magnets set the film's thinning and inner displacements and each slab's far face, which DFT holds as they are. r²SCAN+rVV10 in our DFT code (PAW, 480 eV, dipole correction) relaxed up to 6 Å on each side of the interface, and the same atoms of each slab alone, for up to three pairs of endings. The values are those of the pair with the highest work of separation less the cost of its two cuts, which is the potential's less what the bare slabs gain in DFT.", "check_against_measurements": {"summary": "The works were compared with published values for 30 pairs. The 6 pairs of solid elements, whose values rest on estimated surface energies, were 0.27 J/m² off (root mean square), but the 24 of a metal on a carbide, nitride or boride, mostly measured as liquid drops and then raised by 28% (the median by which the solid metals' calculated surface energies exceed their liquids' measured surface tensions), were 1.3 J/m² too high on average, and their differences hardly beat predicting none (1.15 against 1.26 J/m²). The work functions of 41 faces, nearly all of elements, were 0.31 eV off, and 0.11 eV too low on average. Works between other compounds, and the distance, are unchecked. About a fifth of the library was added after this comparison: most of its magnets, ordered alloys and semimetals, every crystal of over 24 atoms, and those with Pr, Nd or a noble gas.", "properties": {"work of separation": {"bar": "missed, with an error in a change of 1.18 J/m², against a bar of 0.45 and 1.44 for predicting no change", "least_change_taken_as_resolved": "1.45 J/m²"}, "contact potential": {"bar": "missed, with an error in a change of 0.41 eV, against a bar of 0.30 and 0.82 for predicting no change", "least_change_taken_as_resolved": "0.45 eV"}}}, "warnings": ["r²SCAN often makes a magnetic metal's moments too large, as it may FeSn's.", "Nothing tests how far the two crystals would react in time, or whether this interface could be grown. Other faces, endings or oxygen contents can give very different values."], "substrate": {"formula": "LaZn5", "space_group": "P6/mmm", "lattice_lengths_A": [5.41, 5.41, 4.183], "face": "(0001)", "cells_in_the_ending": 1, "outer_planes_before_relaxing": "Zn₃, LaZn₂ at 2.1 Å", "on_the_relaxed_bare_face": "each element's outermost atom lies at a depth of 0.0 Å for Zn and 2.1 Å for La", "bare_work_function_eV": 4.72}, "film": {"formula": "FeSn", "space_group": "P6/mmm", "lattice_lengths_A": [5.29, 5.29, 4.48], "face": "(0001)", "cells_in_the_ending": 1, "outer_planes_before_relaxing": "Fe₃Sn, Sn₂ at 2.2 Å", "on_the_relaxed_bare_face": "each element's outermost atom lies at a depth of 0.0 Å for Sn and 0.3 Å for Fe", "note": "The lattice lengths are the unstrained crystal's, and the bare levels the strained film's.", "bare_work_function_eV": 4.77}, "fit": "1 cell of FeSn(0001) on 1 of LaZn₅(0001), with [2-1-10] along [11-20], in 25.3 Å² and 36 atoms; the film is strained by +2.3% and +2.3% in the plane and −2.5% along its normal", "values": {"work_of_separation_J_per_m2": 3.26, "shortest_distance_across_A": 2.53, "contact_potential_eV": 0.06}, "standard_errors": {}, "definitions": {"work_of_separation_J_per_m2": "The energy to part the interface into two relaxed slabs, with the film still strained.", "shortest_distance_across_A": "The shortest distance between an atom of the substrate and one of the film.", "contact_potential_eV": "The film's work function less the substrate's, on the bare faces that join."}, "search": ["the learned potential PET-MAD, with D3's dispersion, relaxed 48 placings of 6 pairs of endings, and has a work of separation of 3.71 J/m² for this one", "LaZn₅ ends, before relaxing and in one cell of its face, in Zn₃, LaZn₂ at 2.1 Å", "FeSn ends, before relaxing and in one cell of its face, in Fe₃Sn, Sn₂ at 2.2 Å", "the potential has no spin, and was given Cr in place of Fe", "in the search, magnetic FeSn kept its bulk's structure throughout"], "other_endings": ["in the same DFT with LaZn₅ ending in LaZn₂, Zn₃ at 2.1 Å, which ranks 0.25 J/m² behind: contact potential +0.99 eV and work of separation 3.03 J/m², with a bare work function of 3.79 eV for LaZn₅ and Fe–Zn nearest across (its joined cell's furthest atom, of Sn, moved 0.56 Å)", "in the same DFT with FeSn ending in Sn, Fe₃Sn at 2.2 Å (the cut goes through a plane of Sn₂, and leaves it partly filled, with Sn), which ranks 1.05 J/m² behind: contact potential −0.05 eV and work of separation 2.38 J/m², with a bare work function of 4.67 eV for FeSn and Sn–Zn nearest across (its joined cell's furthest atom, of La, moved 0.24 Å)"], "bonding": "shortest distance across 2.53 Å (Fe–Zn, the film's atom first); contacts within 1.17 times their covalent radii and 0.7 Å of both atoms' shortest: Fe–Zn 27.6 per nm² at 2.53–2.65 Å, Sn–Zn 7.9 per nm² at 2.80–2.81 Å", "magnetism": ["bulk FeSn is ferromagnetic, with 2.5 µB on Fe and 2.4 µB for each formula unit, which came lowest from 10 collinear starts in VASP's r²SCAN before it was relaxed, by 7 meV for each magnetic atom; longer and non-collinear orders weren't tried, and the real crystal's may differ", "in our DFT code's spheres, which differ from VASP's, its magnetic atoms nearest the interface have 2.7 µB on Fe, against 2.9 to 3.0 µB on Fe at the bare face; inside the slab they have 2.6 µB on Fe", "with spins started as in the bulk, the joined cell has 22.0 µB, and its parts 22.3"], "moments_of_the_structures_atoms_bohr_magnetons": [-0.0, -0.0, -0.0, -0.0, -0.0, -0.0, -0.01, -0.0, -0.0, -0.0, -0.0, -0.0, 0.01, -0.0, 0.0, -0.01, -0.04, -0.01, -0.05, -0.05, 2.64, 2.64, 2.64, -0.09, -0.06, -0.06, 2.63, 2.63, 2.63, -0.1, -0.06, -0.06, 2.71, 2.74, 2.74, -0.05], "structure": {"cell_A": [[5.41, 0.0, 0.0], [-2.705, 4.685, 0.0], [0.0, 0.0, 38.4]], "symbols": "La Zn Zn Zn Zn Zn La Zn Zn Zn Zn Zn La Zn Zn Zn Zn Zn Sn Sn Fe Fe Fe Sn Sn Sn Fe Fe Fe Sn Sn Sn Fe Fe Fe Sn", "substrate_atoms": 18, "positions_from_the_learned_potential_A": [[0.0, 0.0, 7.49], [0.0, 3.12, 7.48], [2.71, 1.57, 7.48], [-1.35, 2.34, 9.57], [-0.01, 4.68, 9.57], [1.35, 2.34, 9.57], [-0.0, 0.0, 11.67], [0.0, 3.12, 11.66], [2.7, 1.56, 11.66], [-1.35, 2.35, 13.75], [0.01, 4.68, 13.74], [1.35, 2.34, 13.74], [-0.0, 0.02, 15.84], [-0.01, 3.14, 15.83], [2.7, 1.54, 15.79], [3.95, 2.46, 17.83], [-0.0, 4.68, 17.93], [1.44, 2.46, 17.83], [-0.01, 4.6, 30.92], [2.7, 3.04, 30.92], [2.7, 1.48, 28.74], [1.35, 3.82, 28.74], [-1.36, 3.82, 28.74], [-0.01, 1.48, 28.74], [-0.01, 4.6, 26.55], [2.7, 3.04, 26.55], [2.7, 1.48, 24.37], [1.35, 3.82, 24.37], [-1.36, 3.82, 24.37], [-0.01, 1.48, 24.37], [-0.01, 4.6, 22.19], [2.7, 3.04, 22.19], [2.7, 1.48, 20.0], [1.35, 3.82, 20.0], [-1.36, 3.82, 20.0], [-0.01, 1.48, 20.0]], "relaxed_positions_A": [[0.0, 0.0, 7.49], [0.0, 3.12, 7.48], [2.71, 1.57, 7.48], [-1.35, 2.34, 9.57], [-0.01, 4.68, 9.57], [1.35, 2.34, 9.57], [-0.0, 0.0, 11.67], [0.0, 3.12, 11.66], [2.7, 1.56, 11.66], [-1.35, 2.35, 13.76], [-0.0, 4.69, 13.76], [1.35, 2.35, 13.76], [-0.0, 0.02, 15.87], [-0.0, 3.14, 15.85], [2.7, 1.55, 15.83], [3.99, 2.41, 17.89], [-0.0, 4.68, 17.95], [1.41, 2.42, 17.89], [-0.01, 4.6, 31.02], [2.69, 3.03, 31.02], [2.69, 1.47, 28.83], [1.34, 3.81, 28.83], [-1.36, 3.81, 28.83], [-0.01, 1.47, 28.83], [-0.01, 4.6, 26.65], [2.69, 3.03, 26.65], [2.69, 1.47, 24.47], [1.34, 3.81, 24.47], [-1.36, 3.81, 24.47], [-0.01, 1.47, 24.47], [-0.01, 4.6, 22.24], [2.7, 3.03, 22.24], [2.7, 1.49, 20.01], [1.33, 3.81, 20.0], [-1.35, 3.81, 20.0], [-0.0, 1.43, 20.1]], "largest_force_eV_per_A": 0.034}, "notes_on_the_results": {"warnings": ["Real FeSn is an antiferromagnet, whose ferromagnetic layers alternate in direction."]}, "run_times": ["structure search with the learned potential PET-MAD and D3 (36 atoms): 116 s on 16 vCPUs (AMD EPYC).", "r²SCAN+rVV10 relaxation of a slab in our DFT code, 7 runs (18 to 36 atoms): 26 to 546 s each on 16 vCPUs (AMD EPYC, Intel Xeon).", "r²SCAN+rVV10 single point of a slab in our DFT code, 7 runs (18 to 36 atoms): 38 to 286 s each on 16 vCPUs (AMD EPYC, Intel Xeon)."]}